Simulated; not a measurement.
{"formula": "CrMoF6", "space_group": "R-3", "property": "orbital make-up of the electronic states", "method": {"name": "r²SCAN+U (U = 1 eV on Cr and 2.7 eV on Mo), with Löwdin's projections of the states", "program": "our DFT code", "known_error": "In our tests on eleven compounds of Cr to Ni, VASP's U, which acts on other orbitals than our DFT code's, gave the d states 1 to 9 points more of the valence edge, in one made the lowest empty state another band's, and moved the d states' centre up by up to 0.4 eV and the anion's p down by up to 0.6 in the five where those were compared, while another choice of orbitals often changes a share by 10 to 60% of itself."}, "notes": ["Our DFT code projects the states on free atoms' orbitals, made orthogonal by Löwdin's method, and our own script averages over energy, so counts and shares are approximate.", "A shell's centre is the mean energy of the middle 80% of its filled states, over all its element's atoms, and its marks are the means around their 10% and 90% points. Its count includes its share of the bonds, so a formally empty shell has one too.", "What a shell has below the lowest energy that is counted, as in the 2s bands of N, O and F, is left out, so its count can be short.", "Energies are from the valence-band top, and states are counted down to −12 eV. A shell may have gaps between its marks, so its centre is a mean and needn't be a level. Weight in a distant band can pull a mark far out, and the centre too.", "The U lowers the filled states of the shell that it acts on and raises the empty ones, so these figures depend on its size.", "The shares of the highest filled and the lowest empty state are means over any states that are degenerate with them. Those within 0.3 eV can differ, since a flatter band nearby can outweigh that state.", "The rest of the states lies in shells that aren't named, such as most elements' outer s, or in no orbital, as between the atoms. Most metals' empty p shells aren't projected on, so their neighbours' counts and shares take in part of that weight.", "The remaining notes are on the crystal's structure and ground state.", "The gap in r²SCAN+U may be too narrow, but a U on Mo or W can also open a gap in a crystal that is really a metal.", "r²SCAN+U can choose the wrong magnetic order, or give one to a crystal that really has none."], "values": {"filled_shells": {"Cr 3d": {"electrons_per_atom": 3.8, "centre_eV": -2.67, "lower_mark_eV": -6.0, "upper_mark_eV": -0.8}, "Mo 4d": {"electrons_per_atom": 3.8, "centre_eV": -2.27, "lower_mark_eV": -6.1, "upper_mark_eV": -0.1}, "F 2p": {"electrons_per_atom": 5.6, "centre_eV": -4.45, "lower_mark_eV": -6.1, "upper_mark_eV": -2.9}}, "shares_within_0.3_eV_of_the_valence_band_top_percent": {"Mo 4d": 69, "F 2p": 27, "Cr 3d": 2, "the rest": 2}, "shares_within_0.3_eV_of_the_conduction_band_bottom_percent": {"Cr 3d": 68, "Mo 4d": 12, "F 2p": 11, "the rest": 9}, "shares_of_the_highest_filled_state_percent": {"Mo 4d": 67, "F 2p": 29, "the rest": 4}, "shares_of_the_lowest_empty_state_percent": {"Cr 3d": 66, "Mo 4d": 16, "F 2p": 8, "the rest": 10}}, "structure": {"cell": {"a": 5.067, "c": 13.883}, "sites": [["Cr", "3a", 0, 0, 0], ["Mo", "3b", 0, 0, 0.5], ["F", "18f", 0.0156, 0.3725, 0.7467]], "relaxed_in": "r²SCAN+U (U = 1 eV on Cr and 2.7 eV on Mo)", "starting_structure": "a calculated one from the Materials Project"}, "ground_state": {"method": "r²SCAN+U", "program": "our DFT code", "energy_above_hull_meV_per_atom": 0, "magnetic_order": "ferrimagnetic"}, "run_times": {"this_property": ["Our DFT code, r²SCAN+U single point with density of states (8 atoms, 6×6×6 k-mesh, 13×13×13 k-mesh for the density of states, spin-polarised): 36 s on 16 vCPUs (AMD EPYC)."]}}